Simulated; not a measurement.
{"formula": "SrVO3", "space_group": "I4/mcm", "property": "dielectric response", "method": {"name": "PBEsol+U (U = 2.4 eV on V) perturbation theory, at 0 K", "program": "dft", "known_error": "In our tests of PBEsol on magnetic insulators, nearly all with a U, the electronic permittivity was typically 17% above the measured one (17 crystals, whose mean errors ran from 5 to 40%), and the static one typically 15% off, mostly too high, and at worst by about 43% (19, many measured at room temperature)."}, "notes": ["The remaining notes are on the crystal's structure and ground state.", "r²SCAN+U can choose the wrong magnetic order, or give one to a crystal that really has none.", "A U can give moments to a compound with one d electron that really has none, as it does the metal SrVO₃, and VO₂, whose ions really pair.", "With a U, an order of the d orbitals can distort a crystal far more than it really does."], "structure": {"cell": {"a": 5.403, "c": 7.871}, "sites": [["Sr", "4a", 0, 0, 0.25], ["V", "4d", 0, 0.5, 0], ["O", "4b", 0, 0.5, 0.25], ["O", "8h", 0.2416, 0.7416, 0]], "relaxed_in": "r²SCAN+U (U = 1 eV on V)", "starting_structure": "a calculated one from the Open Quantum Materials Database"}, "values": {"static_permittivity": null, "electronic_permittivity": null, "ionic_permittivity": null, "refractive_index": null, "principal_refractive_indices": null, "birefringence": null, "reflectance_below_the_gap": null, "electronic_polarisability_Å3_per_formula_unit": null, "static_permittivity_tensor": null, "electronic_permittivity_tensor": null, "born_charges_e": null, "infrared_active_frequencies_cm-1": null, "permittivity_that_each_adds": null, "other_optical_frequencies_cm-1": null, "highest_polar_longitudinal_frequency_cm-1": null}, "ground_state": {"method": "r²SCAN+U", "program": "dft", "energy_above_hull_meV_per_atom": 0, "magnetic_order": "antiferromagnetic"}, "notes_on_the_results": {"notes": ["No permittivity is given. In r²SCAN+U the gap is under 0.3 eV, so the crystal was relaxed again in PBEsol+U, with a U of 2.4 eV on V. These results are for that crystal, and the structure that is given is the one from which it began. The new cell is 1.5% smaller, with the space group C2/c. Any axes, sites and symmetries in these results are that group's. In PBEsol+U the crystal has no gap, so it screens a steady field completely.", "The remaining notes are on the crystal's structure and ground state.", "The crystal's relaxation began in space group R-3c with 10 atoms in the primitive cell, and didn't keep that symmetry, though it ended within 0.03 Å of some that it had lacked."]}, "run_times": {"this_property": ["PBEsol+U single point, 4 runs (20 atoms, spin-polarised): from 16 s (24 k-points, light settings) to 56 s (36 k-points) on 4 vCPUs (Intel Xeon), summing to 2.1 min.", "PBEsol+U search for the lowest filling of the orbitals, 2 runs (20 atoms, 12 k-points, spin-polarised, light settings): 14 s to 2.6 min each on 4 vCPUs (Intel Xeon).", "PBEsol+U relaxation, 3 runs (20 atoms, spin-polarised): from 31 s (392 k-points, 2 steps) to 86 s (90 k-points, 16 steps) on 16 vCPUs, summing to 2.8 min.", "PBEsol+U single point with band energies, 2 runs (20 atoms, 392 k-points, spin-polarised): 39 s (bands at 22 k-points) and 88 s (bands at 436 k-points) on 16 vCPUs (Intel Xeon).", "Together these used 98 vCPU-minutes."]}}